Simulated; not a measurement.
{"formula": "PO2", "space_group": "P2_1/m", "property": "effective masses", "method": {"name": "r²SCAN+rVV10 without spin–orbit coupling or phonons, as the bare bands' conductivity masses, averaged over each edge's carriers at 300 K", "program": "The DFT code and BoltzTraP2 26.3.1", "known_error": "In our tests against HSE06 with spin–orbit coupling, r²SCAN's mean masses were 8% off for the electrons of 12 semiconductors and 13% off for the holes of nine, which were mostly too light."}, "notes": ["The layers lie in the ab plane.", "A carrier's mass is the harmonic mean over directions.", "The distance to the next band is the least at one k-point, among the states within 0.1 eV of the edge.", "Coordinates of k are in the reciprocal axes of the conventional cell.", "The remaining notes are on the crystal's structure and ground state.", "The gap in r²SCAN+rVV10 is typically 20 to 30% too narrow, by our tests."], "caution": "Some of these results are doubtful; see the notes after them.", "structure": {"cell": {"a": 4.483, "b": 6.414, "c": 5.027, "beta": 90.81}, "sites": [["P", "2e", 0.2179, 0.25, 0.3878], ["P", "2e", 0.7259, 0.25, 0.7736], ["O", "2e", 0.3794, 0.25, 0.6707], ["O", "2e", 0.8803, 0.25, 0.4737], ["O", "4f", 0.2857, 0.0567, 0.232]], "relaxed_in": "r²SCAN+rVV10", "starting_structure": "a calculated one from the Alexandria database"}, "values": {"electron_mass_mₑ": 1.7, "electron_masses_by_direction_mₑ": {"along b": 0.87, "at 20° from c": 2.2, "at 20° from the normal to the bc plane": 5.5}, "electron_mass_within_layers_mₑ": 1.5, "electron_density_of_states_mass_mₑ": 6.7, "effective_density_of_conduction_states_at_300_K_per_cm3": 4.4e+20, "conduction_bottom_at": "zone-boundary point k = (0, 0, 0.5)", "distance_to_the_next_conduction_band_eV": 0.0, "hole_mass_mₑ": 1.2, "hole_masses_by_direction_mₑ": {"along b": 0.71, "at 17° from the normal to the ab plane": 1.4, "at 17° from a": 2.4}, "hole_mass_within_layers_mₑ": 1.1, "hole_density_of_states_mass_mₑ": 2.1, "effective_density_of_valence_states_at_300_K_per_cm3": 7.4e+19, "valence_top_at": "near k = (0, 0.4, 0.5)", "distance_to_the_next_valence_band_eV": 0.0}, "ground_state": {"method": "r²SCAN+rVV10", "program": "dft", "energy_above_hull_meV_per_atom": 101, "magnetic_order": "none"}, "notes_on_the_results": {"notes": ["HSE06 puts the conduction bottom at zone-boundary point k = (0.5, 0.5, 0), so the electrons' masses may differ from these.", "A check of the slopes at some points suggests that the interpolation makes the holes about 8% too heavy.", "The remaining notes are on the crystal's structure and ground state.", "Another structure of this formula, one built by analogy in space group Pnma, lies 93 meV per atom below the crystal."]}, "run_times": {"this_property": ["r²SCAN+rVV10 single point with band energies, 5 runs (12 atoms, 72 k-points): from 6 s (bands at 111 k-points) to 9 s (bands at 320 k-points) on 16 vCPUs (AMD EPYC), summing to 36 s.", "r²SCAN+rVV10 single point with band energies (12 atoms, 72 k-points, bands at 2 k-points): 6 s on 4 vCPUs (AMD EPYC).", "BoltzTraP2, band interpolation and Boltzmann transport (12 atoms, 6 bands, 623 irreducible k-points): 10 s on 4 vCPUs (AMD EPYC).", "Together these used 11 vCPU-minutes."]}}